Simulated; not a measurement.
{"formula": "LiY4Ru3", "space_group": "P4/mmm", "property": "Bader charges", "method": {"name": "r²SCAN, with Bader's analysis of the density", "program": "our DFT code", "known_error": "In our tests on over 100 crystals, our DFT code's and VASP's mean charges of an element differed by 0.01 e in the median, and by about 0.3 e at most, in perchlorates, where our DFT code's match a calculation with all the electrons."}, "notes": ["Sites are numbered by element in the order of the structure's list, and are given only where an element's atoms differ by 0.05 e or more.", "A Bader charge is not an oxidation state: in a salt it's usually smaller, and in an alloy it also counts how the atoms share the space.", "Our own script averages the atoms' charges, and gives any maximum of the density on a bond between two like atoms of a non-metal or metalloid to those atoms.", "Electrons between the atoms, as in an electride, count as an atom's unless the density has a maximum there."], "structure": {"cell": {"a": 4.838, "c": 6.936}, "sites": [["Li", "1a", 0, 0, 0], ["Y", "4i", 0, 0.5, 0.261], ["Ru", "1b", 0, 0, 0.5], ["Ru", "1c", 0.5, 0.5, 0], ["Ru", "1d", 0.5, 0.5, 0.5]], "relaxed_in": "r²SCAN", "starting_structure": "a calculated one from the Alexandria database"}, "values": {"mean_charges_e": {"Li": 0.81, "Y": 1.38, "Ru": -2.11}, "charges_of_unlike_sites_e": {"Ru1": -2.19, "Ru2": -2.54, "Ru3": -1.59}, "mean_basin_volumes_Å3": {"Li": 3.7, "Y": 16.6, "Ru": 30.8}}, "ground_state": {"method": "r²SCAN", "program": "our DFT code", "energy_above_hull_meV_per_atom": 0, "magnetic_order": "none"}, "run_times": {"this_property": ["Our DFT code, r²SCAN single point with Bader charges (8 atoms, 500 k-points): 20 s on 4 vCPUs (Intel Xeon)."]}}